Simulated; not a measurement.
{"formula": "Eu2AuGe3", "space_group": "Fmmm", "property": "electric field gradients and quadrupole couplings", "method": {"name": "r²SCAN", "program": "dft", "known_error": "These runs use the DFT code's usual PAW data, as the ground state did."}, "notes": ["The gradients are for atoms at rest. Vzz is the tensor's principal value of largest size. A coupling is the size of eQVzz/h, for the isotope's tabulated quadrupole moment Q (Stone, IAEA, INDC(NDS)-0833, 2021). A site's number counts its element's sites in the structure's order.", "Spin–orbit coupling is left out, which can move the gradients at and beside Eu and Au. In our tests it moved some heavy elements' by next to nothing, and Bi's in Bi₂Se₃ by over half.", "We haven't compared a gradient at Eu with measurement, so the known error doesn't cover it.", "The gradients are those of the magnetic state, whose order, uneven filling of the orbitals or slight distortion can give a site a gradient or an asymmetry that the structure's symmetry forbids. Where it makes a site's atoms differ, the largest is given. An NQR line leaves out the hyperfine field of that order, which would split it.", "The remaining notes are on the crystal's structure and ground state.", "r²SCAN puts Eu's filled 4f levels too high, which narrows the gap of a compound of divalent Eu or closes it, and its volume can be 5% too small.", "r²SCAN can choose the wrong magnetic order in a metal."], "caution": "Some of these results are doubtful; see the notes after them.", "structure": {"cell": {"a": 8.589, "b": 8.865, "c": 14.85}, "sites": [["Eu", "8f", 0.25, 0.25, 0.25], ["Eu", "8h", 0, 0.2466, 0], ["Au", "8i", 0, 0, 0.3335], ["Ge", "8i", 0, 0, 0.1648], ["Ge", "16n", 0.2483, 0, 0.0824]], "relaxed_in": "r²SCAN", "starting_structure": "a measured one from the Crystallography Open Database"}, "values": {"sites": {"Eu1": {"Vzz_1e21_V_per_m2": 1.52, "asymmetry": 0.07, "isotope": "151Eu", "quadrupole_coupling_size_MHz": 33.2, "highest_NQR_line_MHz": 9.96}, "Eu2": {"Vzz_1e21_V_per_m2": -1.12, "asymmetry": 0.28, "isotope": "151Eu", "quadrupole_coupling_size_MHz": 24.6, "highest_NQR_line_MHz": 7.26}, "Au": {"Vzz_1e21_V_per_m2": 24.2, "asymmetry": 0.04, "Vzz_axis": "along b", "isotope": "197Au", "quadrupole_coupling_size_MHz": 320, "highest_NQR_line_MHz": 160}, "Ge1": {"Vzz_1e21_V_per_m2": -7.65, "asymmetry": 0.89, "isotope": "73Ge", "quadrupole_coupling_size_MHz": 36.2, "highest_NQR_line_MHz": 5.63}, "Ge2": {"Vzz_1e21_V_per_m2": 6.56, "asymmetry": 0.88, "isotope": "73Ge", "quadrupole_coupling_size_MHz": 31.1, "highest_NQR_line_MHz": 4.84}}}, "ground_state": {"method": "r²SCAN", "program": "dft", "energy_above_hull_meV_per_atom": 0, "magnetic_order": "ferromagnetic", "kind_of_order_is_decided_in_this_method": false}, "notes_on_the_results": {"notes": ["By Löwdin's projections in the DFT code, Au's d orbitals hold 9.57 electrons, and dxy + dx²−y² − (dxz + dyz)/2 − dz² is −0.07, with z along the axis of Vzz. These counts move charge from anions to cations, so they compare only between sites with like neighbours, and to about 0.03 electron. A positive imbalance makes Vzz more positive, but uneven p orbitals, which aren't counted, often outweigh it.", "The gradient at Au is less sure than the known error says. Those of linear gold(I) were 11 to 38% too small, and those of square-planar gold(III) up to 1.9 mm/s off, most of all where the measured one is near zero.", "At Eu1, Eu2, Ge1 and Ge2, a coarser mesh of k-points may change the gradient by up to a quarter, or by 0.04 × 10²¹ V/m² where it is small.", "Where the asymmetry is near 1, Vzz's sign and axis say little.", "The remaining notes are on the crystal's structure and ground state.", "The magnetic order is undecided, since the lowest states are too close to rank with confidence."]}, "run_times": {"this_property": ["r²SCAN single point with electric field gradients (12 atoms, 720 k-points, spin-polarised): 3.5 min on 16 vCPUs (Intel Xeon).", "r²SCAN single point with electric field gradients on a coarser k-mesh as a check (12 atoms, 360 k-points, spin-polarised): 85 s on 16 vCPUs (Intel Xeon).", "r²SCAN single point (12 atoms, 360 k-points, spin-polarised): 70 s on 16 vCPUs (AMD EPYC).", "Together these used 98 vCPU-minutes."]}}